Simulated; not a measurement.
{"formula": "NaCuZrSe2S", "space_group": "Cmcm", "property": "refractive index and optical absorption", "method": {"name": "r²SCAN by independent particles, moved to HSE06's gap, without excitons, local fields, phonons or spin–orbit coupling", "program": "dft", "known_error": "In our tests on 54 crystals with direct gaps over 1.2 eV, it missed the refractive index measured below the gap by 3% on average, while Abbe numbers were about a quarter too high, and absorption near the edge was often only half the measured."}, "notes": ["The onsets share the error of HSE06's gap. In our tests on nine compounds of Cu with an early transition metal, HSE06 was usually too wide, by 0.3 eV on average, and in two such oxides of Ag it was within 0.25.", "The remaining notes are on the crystal's structure and ground state.", "r²SCAN puts Cu's and Ag's filled d levels too high, so such a compound's gap is typically 0.6 to 1.1 eV too narrow, and can close."], "caution": "Some of these results are doubtful; see the notes after them.", "structure": {"cell": {"a": 3.807, "b": 13.422, "c": 9.898}, "sites": [["Na", "4c", 0, 0.2611, 0.25], ["Cu", "4c", 0, 0.5288, 0.25], ["Zr", "4a", 0, 0, 0], ["Se", "8f", 0, 0.3634, 0.5566], ["S", "4c", 0, 0.9303, 0.25]], "relaxed_in": "r²SCAN", "starting_structure": "a calculated one from the Open Quantum Materials Database"}, "values": {"refractive_index_at_long_wavelengths": 2.98, "electronic_permittivity": 8.89, "refractive_index_at_589_nm": 3.39, "refractive_index_at_589_nm_by_polarisation": {"along a": 3.39, "along b": 2.92, "along c": 3.82}, "birefringence_at_long_wavelengths": 0.522, "birefringence_at_589_nm": 0.894, "abbe_number": null, "onset_of_direct_absorption_at_1_per_μm_eV": 1.17, "onset_above_band_gap_eV": 0.13, "onset_of_direct_absorption_at_10_per_μm_eV": 2.2, "direct_absorption_at_589_nm_per_μm": 8.3, "efficiency_of_an_ideal_solar_cell_0.5_μm_thick_by_direct_absorption_percent": 28.6}, "ground_state": {"method": "r²SCAN", "program": "dft", "energy_above_hull_meV_per_atom": 6, "magnetic_order": "none"}, "notes_on_the_results": {"notes": ["Every transition is moved up by 0.55 eV, which makes the least direct gap 1.13 eV, as in HSE06. The band gap in HSE06 is 1.04 eV, and without phonons nothing is absorbed between the two.", "The transition across r²SCAN's least direct gap, at Γ, is weak: its Kane energy 2|p|²/m is 0.18 eV, as a mean over polarisations (0.55 along a, 0.00 along b and 0.00 along c). The first transition at that point whose mean Kane energy is 1 eV or more lies 0.84 eV higher.", "Some polarisation reaches 1 per μm at 1.15 eV, and at 2.03 eV all of them do, a spread of 0.88 eV. By axis, it is first reached at 1.15 eV along a, 1.51 eV along b and 2.03 eV along c.", "Up to 8 eV, the mean ε₂, smoothed by 0.1 eV, has peaks of 15 at 3.1 eV and 8.1 at 5.7 eV.", "Light of 589 nm lies above the direct gap, so the index there is the real part of a complex one, which we haven't tested and which can change fast with the wavelength. The mean index rises by 0.2175 from 656 to 486 nm, for an Abbe number of 11.0, which doesn't count, since the crystal absorbs at or near those wavelengths.", "Sunlight (AM1.5G) offers 46.0 mA/cm² above the band gap of 1.04 eV, of which a film 500 nm thick on a mirror, with no reflection at its front, absorbs 41.5 by direct transitions. With only the radiative loss of a perfect absorber with that gap, a film's efficiency would be 28.6%."]}, "run_times": {"this_property": ["HSE06 single point with band energies (12 atoms, 81 k-points, bands at 4 k-points): 37 s on 16 vCPUs (Intel Xeon).", "r²SCAN single point with independent-particle optics (12 atoms, 144 k-points, 137 bands, k·p interpolation between the k-points): 88 s on 4 vCPUs (Intel Xeon).", "r²SCAN single point with independent-particle optics (12 atoms, 144 k-points, 1 k-point for the optics, 28 empty bands): 38 s on 4 vCPUs (Intel Xeon).", "Together these used 18 vCPU-minutes."]}}